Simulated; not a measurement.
{"formula": "Ca5Ga6O14", "space_group": "Cmc2_1", "property": "point defect", "of": {"defect": "interstitial Ca"}, "method": {"name": "HSE06 supercell at one k-point, with the atoms held where r²SCAN left them after a search in PBEsol, and corrected for its size", "program": "VASP 6.6.1, with our DFT code for the band gap and the permittivities, and pydefect 0.10.1 for the correction", "known_error": "This sort of defect wasn't checked systematically, but donors' levels deeper than 0.1 eV were 0.3 eV from measured ones on average, and anion vacancies' 0.5 eV."}, "notes": ["Charges from +2 to 0 were calculated, in a supercell of 100 atoms whose images lie 11.3 Å apart. There, at one mean-value k-point, away from Γ, VASP relaxed seven defect structures with PBEsol, and then, with r²SCAN, the best at each charge that the defect held. A relaxation stops, often at its first step in the second functional, once it is predicted to gain under 4 meV more in the first or 8 meV in the second, and that gain is counted. One that runs out of steps may have up to 50 meV left. The size correction (after Kumagai and Oba) uses a static permittivity of 7.8 to 11.8 by axis.", "Only its likeliest places were calculated, so a lower one may have been missed. Only the nearest neighbours are listed, so longer bonds may be left out.", "The remaining notes are on the crystal's structure and ground state.", "The gap in r²SCAN is typically 20 to 30% too narrow, by our tests."], "caution": "Some of these results are doubtful; see the notes after them.", "values": {"host_band_gap_eV": 4.91, "stable_charges": null, "transition_levels": [{"charges": "+2/0", "above_valence_band_eV": null, "below_conduction_band_eV": null}]}, "structure": {"cell": {"a": 11.49, "b": 11.269, "c": 10.473}, "sites": [["Ca", "4a", 0, 0.0268, 0], ["Ca", "8b", 0.1427, 0.316, 0.0452], ["Ca", "8b", 0.1586, 0.3999, 0.4974], ["Ga", "4a", 0, 0.1997, 0.3049], ["Ga", "4a", 0, 0.4997, 0.2799], ["Ga", "8b", 0.1437, 0.1453, 0.7371], ["Ga", "8b", 0.244, 0.097, 0.2687], ["O", "4a", 0, 0.1129, 0.6723], ["O", "4a", 0, 0.2005, 0.1314], ["O", "4a", 0, 0.3534, 0.3672], ["O", "4a", 0, 0.4884, 0.1082], ["O", "8b", 0.1253, 0.1245, 0.3794], ["O", "8b", 0.1263, 0.4342, 0.8665], ["O", "8b", 0.1608, 0.1494, 0.9096], ["O", "8b", 0.2138, 0.2781, 0.6626], ["O", "8b", 0.2346, 0.028, 0.654]], "relaxed_in": "r²SCAN", "starting_structure": "a calculated one from the Materials Project"}, "ground_state": {"method": "r²SCAN", "program": "our DFT code", "energy_above_hull_meV_per_atom": 2, "magnetic_order": "none"}, "notes_on_the_results": {"notes": ["VASP then ran HSE06 on two of the defect's structures and on the perfect cell, with the atoms held. Those are the states that were stable in r²SCAN or might become so, and the hybrid hasn't tested any other charge. The valence-band top is the perfect cell's highest level, moved by r²SCAN's step from its k-point to the true top, and the gap of 4.9 eV is HSE06's by our DFT code.", "As the Fermi level rises through the gap, the defect's charge seems to go from +2 to 0. (+2/0) isn't settled: at a charge of +1, the search for a trapped electron found only one that has at most a quarter of its orbital on any one atom, and whose depth this method can't give. Such a carrier can still be a small polaron that one atom shares with its neighbours. By r²SCAN or r²SCAN+rVV10, with the self-interaction taken out, most that we examined had over two thirds of their orbital on seven atoms. Whatever that state's energy, the charges +2 and 0 cross 4.40 eV above the valence-band top and 0.51 eV below the conduction-band bottom. The charge of 0 may not be stable at all, since the state at a charge of +1 may lie lower. No negative state was found to be stable in the gap.", "Counting from the valence-band top, the study from r²SCAN's energies, in the same gap, has (+2/0) unsettled at 4.24 eV.", "At a charge of +2, it has 5 O at 2.22 to 2.46 Å. At a charge of 0, it has 4 O at 2.16 to 2.39 Å, and one O atom has moved 1.1 Å towards it.", "No run was made at a negative charge, since the search stops where PBEsol shows no level of the defect's own for more electrons, so such a state isn't ruled out.", "HSE06 often makes so wide a gap too narrow, by a few tenths of an eV or, in the widest, by over 2 eV, so levels may lie further from one edge or both than is given, and one just inside the true gap may be missed."]}, "run_times": {"this_property": ["Our DFT code, r²SCAN single point (50 atoms, 16 k-points): 30 s on 4 vCPUs (AMD EPYC).", "Our DFT code, HSE06 single point with band energies (50 atoms, 8 k-points, bands at 1 k-point): 5.7 min on 16 vCPUs (AMD EPYC).", "Our DFT code, r²SCAN single point with band energies (50 atoms, 32 k-points, bands at 4 k-points): 14 s on 16 vCPUs (AMD EPYC).", "Our DFT code, r²SCAN DFPT Γ-point phonons, permittivity and Born charges with their ground state (50 atoms, 16 k-points, further k-points of its own for the field's response): 5.0 min on 16 vCPUs (AMD EPYC).", "pydefect, finite-size charge corrections, 14 runs: 2 to 5 s each on 4 vCPUs, summing to 38 s.", "Its runs, timed or not, include those on the perfect crystal, and the semilocal search for the defect's structures."]}}